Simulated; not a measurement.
{"formula": "Fr(NH3)NH2", "space_group": "Pnma", "property": "refractive index and optical absorption", "method": {"name": "r²SCAN by independent particles, moved to HSE06's gap, without excitons, local fields, phonons or spin–orbit coupling", "program": "dft", "known_error": "In our tests on 54 crystals with direct gaps over 1.2 eV, it missed the refractive index measured below the gap by 3% on average, while Abbe numbers were about a quarter too high, and absorption near the edge was often only half the measured."}, "notes": ["The onsets share the error of HSE06's gap. In our tests on 150 semiconductors to which it gave 1 to 4 eV, HSE06 missed the measured gap by 0.3 eV on average, and was up to about 1 eV too narrow in ionic ones.", "The remaining notes are on the crystal's structure and ground state.", "Nearly all the compounds of Fr from which the hull is built are copies of like elements' compounds, so a missing competing phase is likelier than usual.", "The gap in r²SCAN is typically 20 to 30% too narrow, by our tests."], "values": {"refractive_index_at_long_wavelengths": 1.67, "electronic_permittivity": 2.79, "refractive_index_at_589_nm": 1.7, "refractive_index_at_589_nm_by_polarisation": {"along a": 1.68, "along b": 1.74, "along c": 1.68}, "birefringence_at_long_wavelengths": 0.047, "birefringence_at_589_nm": 0.064, "abbe_number": 32, "onset_of_direct_absorption_at_1_per_μm_eV": 3.56, "onset_above_band_gap_eV": 0.1, "onset_of_direct_absorption_at_10_per_μm_eV": 5.5, "direct_absorption_at_589_nm_per_μm": 0, "efficiency_of_an_ideal_solar_cell_0.5_μm_thick_by_direct_absorption_percent": 1.0}, "structure": {"cell": {"a": 7.256, "b": 5.418, "c": 10.199}, "sites": [["Fr", "4c", 0.2171, 0.25, 0.072], ["N", "4c", 0.1407, 0.25, 0.3765], ["N", "4c", 0.4909, 0.25, 0.7445], ["H", "4c", 0.1253, 0.25, 0.4762], ["H", "4c", 0.131, 0.25, 0.7538], ["H", "4c", 0.2811, 0.25, 0.3662], ["H", "8d", 0.0504, 0.5955, 0.2962]], "relaxed_in": "r²SCAN", "starting_structure": "a guess, made by putting other elements into another crystal's structure, with its cell estimated from like compounds, by learned potentials and a fit to DFT's volumes"}, "ground_state": {"method": "r²SCAN", "program": "dft", "energy_above_hull_meV_per_atom": 0, "magnetic_order": "none"}, "notes_on_the_results": {"notes": ["Every transition is moved up by 0.77 eV, which makes the least direct gap 3.49 eV, as in HSE06. The band gap in HSE06 is 3.46 eV, and without phonons nothing is absorbed between the two.", "The transition across r²SCAN's least direct gap, at Γ, is allowed: its Kane energy 2|p|²/m is 1.14 eV, as a mean over polarisations (0.00 along a, 3.4 along b and 0.00 along c).", "Some polarisation reaches 1 per μm at 3.49 eV, and at 5.21 eV all of them do, a spread of 1.72 eV. By axis, it is first reached at 5.21 eV along a, 3.49 eV along b and 4.77 eV along c.", "Up to 10 eV, the mean ε₂, smoothed by 0.1 eV, has peaks of 1.2 at 6.4 eV and 2.4 at 8.1 eV."]}, "run_times": {"this_property": ["HSE06 single point with band energies (32 atoms, 32 k-points, bands at 2 k-points): 29 s on 32 vCPUs (Intel Xeon).", "r²SCAN single point with independent-particle optics, 2 runs (32 atoms, 54 k-points): 43 s (1 k-point for the optics, 49 empty bands) and 16 min (89 empty bands, k·p interpolation between the k-points) on 4 vCPUs (Intel Xeon).", "Together these used 83 vCPU-minutes."]}}